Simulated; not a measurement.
{"formula": "CrRuRh2", "space_group": "Pmm2", "property": "orbital make-up of the electronic states", "method": {"name": "r²SCAN, with Löwdin's projections of the states", "program": "our DFT code", "known_error": "In our tests on 61 crystals, our DFT code and VASP agreed within 0.05 eV on a centre and 1 point on a share nine times in ten, but another choice of orbitals often changes a share by 10 to 60% of itself, and typically moves a centre by 0.1 eV, or by 0.3 for an early metal's d and 0.7 for a metal's p."}, "notes": ["Our DFT code projects the states on free atoms' orbitals, made orthogonal by Löwdin's method, and our own script averages over energy, so counts and shares are approximate.", "A shell's centre is the mean energy of the middle 80% of its filled states, over all its element's atoms, and its marks are the means around their 10% and 90% points. Its count includes its share of the bonds, so a formally empty shell has one too.", "Energies are from the Fermi level, and states are counted down to −12 eV, or −17 for Cr 3d. A shell may have gaps between its marks, so its centre is a mean and needn't be a level. Weight in a distant band can pull a mark far out, and the centre too.", "Densities of states are of both spins, and are converged to about 5%, except beside narrow peaks and in dips. Those at the Fermi level are averaged over about 0.1 eV, so beside a steep edge they take in its tail.", "The rest of the states lies in shells that aren't named, such as most elements' outer s, or in no orbital, as between the atoms. Most metals' empty p shells aren't projected on, so their neighbours' counts and shares take in part of that weight.", "The remaining notes are on the crystal's structure and ground state.", "r²SCAN puts the magnetic metals Cr, Fe and Co too low in energy beside many of their compounds, so one that has been made can seem unstable, most of all where that element is among its competing phases.", "r²SCAN can give a metal moments that are too large, or that the real one lacks, and can choose the wrong order."], "structure": {"cell": {"a": 2.696, "b": 4.277, "c": 4.674}, "sites": [["Cr", "1a", 0, 0, 0], ["Ru", "1b", 0, 0.5, 0.3304], ["Rh", "1c", 0.5, 0, 0.4901], ["Rh", "1d", 0.5, 0.5, 0.837]], "relaxed_in": "r²SCAN", "starting_structure": "a calculated one from the Alexandria database"}, "values": {"filled_shells": {"Cr 3d": {"electrons_per_atom": 4.9, "centre_eV": -2.38, "lower_mark_eV": -4.9, "upper_mark_eV": -0.7}, "Ru 4d": {"electrons_per_atom": 7.2, "centre_eV": -3.13, "lower_mark_eV": -5.6, "upper_mark_eV": -0.7}, "Rh 4d": {"electrons_per_atom": 8.2, "centre_eV": -3.32, "lower_mark_eV": -5.5, "upper_mark_eV": -1.1}}, "states_at_the_fermi_level_per_eV_per_atom": 0.82, "mean_states_per_eV_per_atom_in_ranges_from_the_fermi_level": {"−1.5 to 0 eV": 1.03, "−0.3 to 0 eV": 0.77, "0 to 0.3 eV": 0.89, "0 to 1.5 eV": 1.02}, "shares_at_the_fermi_level_percent": {"Rh 4d": 40, "Ru 4d": 31, "Cr 3d": 21, "the rest": 7}, "states_at_the_fermi_level_per_eV_per_atom_of_its_element": {"Cr 3d": 0.69, "Ru 4d": 1.02, "Rh 4d": 0.65}}, "ground_state": {"method": "r²SCAN", "program": "our DFT code", "energy_above_hull_meV_per_atom": 27, "magnetic_order": "antiferromagnetic"}, "notes_on_the_results": {"notes": ["Within 1.5 eV of the Fermi level the density of states, per eV and atom and averaged over about 0.1 eV, is highest (1.61) at the lower end of that range. Within 1.5 eV of the Fermi level it is lowest (0.52) at +1.40 eV."]}, "run_times": {"this_property": ["Our DFT code, r²SCAN single point with density of states (8 atoms, 9×9×9 k-mesh, 16×16×16 k-mesh for the density of states, spin-polarised): 65 s on 16 vCPUs (AMD EPYC)."]}}